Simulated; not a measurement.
{"defect": "a vacancy of N", "passivant": "H", "place": "6.2 Å into the GaN from interface 2, the N face, (000-1), of GaN under Al₂O₃", "stack": "Al₂O₃ on GaN(0001)", "series": ["the passivants of one N vacancy (at N64, a vacancy of N) in a stack of Al₂O₃ on GaN(0001), by the passivant", "H at the N vacancy of GaN in a stack of Al₂O₃ on GaN(0001), by its depth at interface 1, the Ga face, (0001), of GaN under Al₂O₃"], "model": "The clean cell has 285 atoms and is 11.5 × 11.5 Å in the plane. It repeats 13 Å of GaN and 11 Å of amorphous Al₂O₃, with no vacuum. The cell is a periodic stack of 13 Å of GaN(0001), at its own r²SCAN lattice in the plane, and 11 Å of amorphous Al₂O₃, of about 3.2 g/cm³. The channel's two faces have 14 Ga–O, 12 N–Al, 3 N–H and 1 Ga–H bonds. The film has just enough oxygen to close every shell. The learned potentials NEP89 and PET-MAD melted the film and cooled it over about 110 ps, with restraints that kept the faces' chosen bonds, the layers and a small dipole, and hindered its crystallising. It was chosen from several such quenches for a clean gap and a weak field in the channel, in r²SCAN. r²SCAN made and undid 24 defects in it, to let it settle, and relaxed its atoms and its period. A real interface has many local structures, and this is only one model. The disorder of so small a cell leaves a built-in field of about 0.9 V/nm in the film, in HSE06, which shifts its levels with depth. The Al₂O₃ has partly ordered, following the crystal, with its O in five planes, so it is no true glass, though its band edges are taken as the glass's.", "method": "Plane-wave PAW DFT in our DFT code, with waves that fade out about a cutoff of 510 eV and end at 561, the one k-point (¼, ¼, ¼) and 0.01 eV of Gaussian smearing. The meta-GGA r²SCAN and the screened hybrid HSE06 each relaxed all the atoms, at a fixed lattice. The learned potential PET-MAD, which knows no charge, relaxed 86 starts of the bare defect and 40 with the passivant, and proposed their forms. Rough neutral single points, and then the relaxed states' orbitals, suggested which charges could be stable with the Fermi level between about -0.3 and 3.5 eV on HSE06's scale below. No charge past ±4 was tried, nor past ±2 in a cell that differs from the clean one only by an O atom or an added H. r²SCAN relaxed the likeliest forms, and any that were built by rule, with the charge +3, +2, +1, 0, −1, −2, −3 or −4 when bare and +4, +2, +1, 0, −1, −2, −3 or −4 with the passivant. In each charge that the bare defect or the passivated one held, it also relaxed any new form among the lowest two that another learned potential found from those forms and 32 or more distortions. For the bare and the passivated defect that search had two rounds, whose starts and forms are counted together, repeats included. The second had more and other distortions, and handed up to twice as many forms to r²SCAN. Since the first binding energies suggested that the two cells had settled differently, each was then also started from the other's stable states, with the passivant taken out or put in as ions. HSE06 relaxed the lowest of them, and further starts. Each charge's lowest state was then solved again with a free spin and a search for lower electronic states. A charge counts only if it stays at the defect, and its periodic images are removed by this study's own solution of Komsa and Pasquarello's model for layered dielectrics. The single points are only of the charges that HSE06 holds. So small a cell can't show a shallow level. A layer's band edges are calculated apart, in the same functional on a k-mesh, and lined up by the potential at its inner atoms. They are the bulk material's, and lack a thin layer's confinement, though a monolayer's are those of the lone sheet. A crystal's have r²SCAN's shift from spin–orbit coupling, which nothing else has, and a glass's lie in the tails of its bands. No energy has vibrations or temperature.", "known_errors": "Against 10 measured activation energies of H₂'s reaction with dangling bonds and of the H's loss, with zero-point terms, HSE06 was 0.35 eV off on average (16% of their size). That missed our marks, but beat predicting no change between like cases. The others' mean misses were: HISS 0.36 eV (17%), r²SCAN 0.39 eV (18%). At the Si and Ge of a channel, its barriers counted from H₂ in the gas were on average 0.33 eV too low (21%), and its energies to free an H atom 0.48 eV too high (18%). Some of the measured barriers count from H₂ dissolved in the oxide, which could move that first error by 0.1 eV (6%) either way. Those are all in Si, SiGe, SiC or SiO₂, and no other material's, passivant's or step's energy was checked. r²SCAN's anharmonic X–H stretches were on average 2.6% from 12 measured ones, some of them on free surfaces. That failed our check, as it did no better between like cases than predicting no change. Against 10 measured levels of dangling bonds at Si and SiC under SiO₂, HSE06 was 0.58 eV off on average (28% of the gap). That failed our check, as it did no better between like cases than predicting no change. On Si its +1/0 levels were on average 0.31 eV too low (28%), and its 0/−1 levels 0.13 eV too high (12%). On SiC those of a C adatom over a second-layer C, which may not be the measured centre, were 2.01 eV too high (62%). On the hollow site, which was tried afterwards, its +1/0 level was 0.43 eV too low (13%), and its 0/−1 level 0.92 eV too high (28%). Against 46 measured levels of main-group defects in bulk crystals, placed in the middle of such stacks' channels, HSE06 gave a value for 43, and was 0.13 eV off on average (7% of the gap). That missed our marks, but beat predicting no change between like cases. Against 24 measured levels of transition metals placed likewise, HSE06 was 0.18 eV off on average (13% of the gap). That passed our check. Against 9 measured levels in insulators, which are less surely assigned, HSE06 gave a value for 7, and was 0.54 eV off on average (8% of the insulator's calculated gap), mostly too low. That missed our marks, but beat predicting no change between like cases. Against 36 measured valence offsets at insulators, HSE06 was 0.73 eV off on average (36% of their size), mostly too low. That missed our marks, but beat predicting no change between like cases. HSE06's isotropic hyperfine couplings were a median of 22% from 9 measured ones. That missed our marks, but beat predicting no change between like cases. This stack's HSE06 barrier for holes from GaN into amorphous Al₂O₃, at its (0001) face, is 0.65 eV (60%) under the median of 5 laboratories' measurements, which span 1.4 eV. This stack's HSE06 barrier for holes from GaN into amorphous Al₂O₃, at its (000-1) face, is 0.56 eV (28%) under one laboratory's measurement. This stack's HSE06 barrier for electrons from GaN into amorphous Al₂O₃, at its (0001) face, is 0.40 eV (18%) under one laboratory's measurement. A 4×4 k-mesh moved r²SCAN's formation energies of seven defects by up to 0.03 eV (about 1%) in a stack on Si that is 12 Å wide, and a Si vacancy's by 0.18 eV (about 5%) in one of 11 Å. The search for forms had one round unless the method says two, and it can miss a lower one, above all in a glass. After one round, a harder search put some charge over 0.1 eV lower in r²SCAN in 18 of 70 random defects, by 0.55 eV on average (19% of those formation energies) and up to 1.3. After two, a third round did so in 8 of 50 others, by 0.47 eV on average (23% of those formation energies) and up to 1.0. A state with fewer than two unpaired electrons had our DFT code's light search for lower electronic states, and its standard one lowered none of 180 such states. In 139 defects, VASP's r²SCAN levels on the same structures differed by 0.02 eV on average (0.8% of the first layer's HSE06 gap). In 73 cases drawn at random, a wider search from another seed found a passivated form over 0.1 eV lower in r²SCAN for 21, by up to 3.44 eV (74% of its binding energy). In 69 cases, VASP's r²SCAN binding energy on the same structures differed by 0.03 eV on average (0.5%).", "notes": ["In HSE06's charge +2 the passivant is beyond a covalent bond's length from every atom of the stack.", "The lone interstitial: In HSE06's charge +1 it brings the new bonds N14–Ga59 and N74–H286. In HSE06's charge −1 it brings the new bonds Ga46–H286, Ga48–H286 and Ga58–H286."], "conventions": "Edges, levels and orbitals count from each functional's own valence edge of GaN, where that layer comes nearest to the bare defect, though a lone interstitial inside that layer counts from the edge at its own place. A built-in field makes that edge vary with depth, which moves any energy that changes the charge. A binding energy is what it takes to remove the passivant, and a reaction energy is negative where passivation gives energy off. An energy at an edge or at mid-gap has the Fermi level there in GaN, and each defect in its lowest held charge. Atoms keep their numbers in the clean stack, added ones follow those, and z runs across the layers. Each near atom is at its periodic image nearest the defect, so a bond may cross the cell's edge. An IAO charge is an atom's charge in our DFT code's intrinsic atomic orbitals.", "band_edges_eV": {"HSE06": {"GaN": {"valence": 0.0, "conduction": 3.21}, "amorphous Al₂O₃": {"valence": -1.5, "conduction": 3.94}}, "HISS": {"GaN": {"valence": 0.0, "conduction": 4.06}, "amorphous Al₂O₃": {"valence": -1.75, "conduction": 4.76}}, "TASK": {"GaN": {"valence": 0.0, "conduction": 3.11}, "amorphous Al₂O₃": {"valence": -1.33, "conduction": 4.78}}, "r²SCAN": {"GaN": {"valence": 0.0, "conduction": 2.36}, "amorphous Al₂O₃": {"valence": -1.21, "conduction": 3.16}}, "G₀W₀ from HSE06, in the bulk crystal, on HSE06's scale, with no like correction to the defect's levels": {"known_error": "G₀W₀'s edges aren't shown to be better than the hybrids'. It has no vertex terms or vibrations, its gap of Si is 1.41 eV, or 26% over the 1.12 measured at room temperature, and a start from r²SCAN made seven crystals' gaps 6 to 15% narrower.", "GaN": {"valence": -0.8, "conduction": 3.11}}}, "binding_energy_eV": {"against a free H atom": {"with both in charge +2": {"HSE06": 3.31, "HISS": 3.43, "r²SCAN": 3.36}, "with both in charge +1": {"HSE06": 1.22, "HISS": 1.29, "r²SCAN": 1.41}, "with both in charge 0": {"HSE06": 2.27, "HISS": 2.41, "r²SCAN": 2.34}, "at the valence edge": {"HSE06": 2.88, "HISS": 2.62, "r²SCAN": 3.19}, "at mid-gap": {"HSE06": 2.06, "HISS": 2.16, "r²SCAN": 2.01}, "at the conduction edge": {"HSE06": 2.16, "HISS": 1.96, "r²SCAN": 2.34}}, "against interstitial H, as found at one place 5.1 Å into the GaN": {"at the valence edge, where HSE06 gives that the charge +1": {"HSE06": -0.18, "r²SCAN": 0.67}, "at mid-gap, where HSE06 gives that the charge +1": {"HSE06": 0.6, "r²SCAN": 0.67}, "at the conduction edge, where HSE06 gives that the charge −1": {"HSE06": 1.63, "r²SCAN": 1.96}}}, "reaction_energy_at_mid-gap_eV": {"exchanging atoms with H₂ molecules": {"HSE06": 0.21, "HISS": 0.1, "r²SCAN": 0.33}}, "effect on the gap of GaN": {"bare, it has a deep level in the gap; with the passivant, it has a deep level in the gap": ["HSE06", "HISS", "TASK", "r²SCAN"]}, "lowest_held_charges_as_the_Fermi_level_rises_through_that_gap": {"bare": {"HSE06": ["+3", "+1", "0", "−1"], "HISS": ["+3", "+1", "0", "−1"], "TASK": ["+1", "0", "−1"], "r²SCAN": ["+1", "0"]}, "passivated": {"HSE06": ["+2", "0"], "HISS": ["+2", "0"], "TASK": ["+2", "0"], "r²SCAN": ["+2", "0"]}}, "charge_transition_levels_eV": {"bare": {"+3/+2, which are never the lowest together in HSE06": {"HSE06": 0.43, "HISS": 0.81, "TASK": -0.08, "r²SCAN": -0.15}, "+3/+1": {"HSE06": 0.39, "HISS": 0.79, "TASK": -0.16, "r²SCAN": -0.16}, "+2/+1, which are never the lowest together in HSE06": {"HSE06": 0.35, "HISS": 0.76, "TASK": -0.24, "r²SCAN": -0.17}, "+1/0": {"HSE06": 3.01, "HISS": 3.52, "TASK": 2.57, "r²SCAN": 2.34}, "0/−1": {"HSE06": 3.11, "HISS": 3.61, "TASK": 2.66, "r²SCAN": 2.52}}, "passivated": {"+2/+1, which are never the lowest together in HSE06": {"HSE06": 2.44, "HISS": 2.9, "TASK": 2.0, "r²SCAN": 1.78}, "+2/0": {"HSE06": 2.2, "HISS": 2.65, "TASK": 1.74, "r²SCAN": 1.59}, "+1/0, which are never the lowest together in HSE06": {"HSE06": 1.97, "HISS": 2.41, "TASK": 1.47, "r²SCAN": 1.4}}}, "agreement_of_the_functionals": {"spread_of_the_binding_energy_at_mid-gap": "0.15 eV, or 7% of HSE06's binding energy", "all_give_the_reaction_with_the_elements_one_sign": true}, "bare_at_mid-gap_in_HSE06": [{"charge": "+1", "net_spin_moment_mu_B": 0, "atoms": [{"atom": "Ga82", "bonds_angstrom": {"N69": 1.93, "N97": 1.931, "N68": 1.933}, "bond_angles_degrees": [109.2, 109.9, 111.0], "iao_charge": 0.69, "iao_charge_in_the_clean_stack": 0.86}, {"atom": "Ga78", "bonds_angstrom": {"N73": 1.924, "N63": 1.93, "N93": 1.944}, "bond_angles_degrees": [110.1, 110.4, 111.5], "iao_charge": 0.7, "iao_charge_in_the_clean_stack": 0.85}, {"atom": "Ga79", "bonds_angstrom": {"N74": 1.924, "N65": 1.926, "N94": 1.929}, "bond_angles_degrees": [110.6, 110.8, 111.0], "iao_charge": 0.71, "iao_charge_in_the_clean_stack": 0.86}, {"atom": "Ga49", "bonds_angstrom": {"N37": 1.923, "N34": 1.924, "N33": 1.925}, "bond_angles_degrees": [110.9, 111.2, 111.5], "iao_charge": 0.71, "iao_charge_in_the_clean_stack": 0.86}], "distances_across_the_defect_angstrom": {"Ga82–Ga49": 3.17, "Ga82–Ga79": 3.21, "Ga82–Ga78": 3.23, "Ga79–Ga49": 3.23, "Ga78–Ga49": 3.24, "Ga78–Ga79": 3.24}, "largest_move_of_a_host_atom_angstrom": {"within 5 Å": 0.03, "beyond": 0.03}, "localised_orbitals": [{"eV": -0.25, "spin": "both", "filling": 1.0, "share_on_the_near_atoms": 0.75, "largest_shares": {"Ga82": 0.11, "Ga49": 0.1, "Ga78": 0.1, "Ga79": 0.1}}, {"eV": 3.48, "spin": "both", "filling": 0.0, "share_on_the_near_atoms": 0.59, "largest_shares": {"Ga78": 0.17, "Ga82": 0.08, "Ga49": 0.07, "Ga79": 0.04}}, {"eV": 3.62, "spin": "both", "filling": 0.0, "share_on_the_near_atoms": 0.68, "largest_shares": {"Ga49": 0.2, "Ga79": 0.1, "Ga82": 0.07, "N33": 0.06}}, {"eV": 3.72, "spin": "both", "filling": 0.0, "share_on_the_near_atoms": 0.74, "largest_shares": {"Ga79": 0.2, "Ga82": 0.13, "Ga78": 0.09, "Ga49": 0.05}}], "included_correction_for_periodic_images_eV": 0.11}], "passivated_in_HSE06": [{"charge": "+2", "net_spin_moment_mu_B": 0, "atoms": [{"atom": "H286", "bonds_angstrom": {}, "iao_charge": -0.17}], "largest_move_of_a_host_atom_angstrom": {"within 5 Å": 0.3, "beyond": 0.08}, "included_correction_for_periodic_images_eV": 0.42, "near_atoms_angstrom": {"H286": [0.92, 0.3, -0.61], "Ga78": [0.4, -1.7, 0.03], "Ga79": [-0.58, 1.7, 0.02], "N93": [0.44, -1.5, 1.92], "N94": [-0.43, 1.55, 1.9], "N73": [-1.31, -2.0, -0.71], "N74": [-2.19, 1.04, -0.71], "Ga109": [0.9, 0.3, 2.55], "Ga89": [-2.66, -0.74, -0.06], "Ga82": [2.81, 0.85, -0.04], "Ga49": [0.9, 0.29, -2.95], "N97": [2.64, 0.81, 1.85], "N104": [-2.65, -0.74, 1.88], "N63": [1.76, -2.77, -0.73], "N65": [0.01, 3.35, -0.7], "Ga119": [-2.21, 1.02, 2.57], "Ga58": [-1.33, -2.01, -2.67]}}, {"charge": "+1", "net_spin_moment_mu_B": 1, "atoms": [{"atom": "H286", "bonds_angstrom": {"Ga78": 1.751, "Ga79": 1.794}, "bond_angles_degrees": [143.5], "iao_charge": -0.14}], "new_bonds_angstrom": {"Ga78–H286": 1.75, "Ga79–H286": 1.79}, "largest_move_of_a_host_atom_angstrom": {"within 5 Å": 0.2, "beyond": 0.08}, "hirshfeld_spins": {"Ga49": 0.23, "Ga82": 0.21, "N37": 0.07, "H286": 0.06}, "hyperfine_couplings_MHz": [{"atom": "Ga49", "isotope": "Ga-69", "isotropic": 771.8, "principal_values": [711.2, 712.5, 891.6]}, {"atom": "Ga82", "isotope": "Ga-69", "isotropic": 736.1, "principal_values": [680.8, 683.8, 843.8]}, {"atom": "H286", "isotope": "H-1", "isotropic": 118.5, "principal_values": [109.9, 113.2, 132.2]}, {"atom": "Ga78", "isotope": "Ga-69", "isotropic": 103.5, "principal_values": [93.3, 93.5, 123.8]}], "localised_orbitals": [{"eV": 1.36, "spin": "up", "filling": 1.0, "share_on_the_near_atoms": 0.68, "largest_shares": {"Ga49": 0.2, "Ga82": 0.17, "H286": 0.15, "N37": 0.08}}, {"eV": 2.9, "spin": "down", "filling": 0.0, "share_on_the_near_atoms": 0.66, "largest_shares": {"Ga49": 0.18, "Ga82": 0.18, "H286": 0.14, "N37": 0.06}}], "included_correction_for_periodic_images_eV": 0.11}, {"charge": "0", "net_spin_moment_mu_B": 0, "atoms": [{"atom": "H286", "bonds_angstrom": {"Ga78": 1.659, "Ga79": 1.703}, "bond_angles_degrees": [169.8], "iao_charge": -0.18}], "new_bonds_angstrom": {"Ga49–Ga82": 2.67, "Ga78–H286": 1.66, "Ga79–H286": 1.7}, "largest_move_of_a_host_atom_angstrom": {"within 5 Å": 0.26, "beyond": 0.07}, "localised_orbitals": [{"eV": 1.18, "spin": "both", "filling": 1.0, "share_on_the_near_atoms": 0.62, "largest_shares": {"Ga49": 0.2, "Ga82": 0.19, "H286": 0.11, "N37": 0.08}}], "included_correction_for_periodic_images_eV": 0.0}], "hydrogen's_vibrations_in_r²SCAN": {"charge": "+2", "harmonic_modes_of_its_H_with_all_other_atoms_held_per_cm": [629, 658, 715], "their_zero_point_energy_eV": {"H": 0.124, "D": 0.088}}, "higher_forms_with_the_passivant": {"charge +2": {"r²SCAN": [{"eV_higher": 0.91, "net_spin_moment_mu_B": 0, "new_bonds_angstrom": {"Ga49–Ga82": 2.58, "Ga82–H286": 1.95, "N97–H286": 1.01}, "broken_bonds_angstrom": {"Ga82–N97": 2.93}}, {"eV_higher": 1.12, "net_spin_moment_mu_B": 0, "new_bonds_angstrom": {"N73–H286": 1.02, "Ga78–Ga82": 2.66, "Ga78–H286": 1.93}, "broken_bonds_angstrom": {"N73–Ga78": 2.8}}, {"eV_higher": 1.38, "net_spin_moment_mu_B": 0, "new_bonds_angstrom": {"N63–H286": 1.03}}, {"eV_higher": 1.42, "net_spin_moment_mu_B": 0, "new_bonds_angstrom": {"N33–H286": 1.01, "Ga48–H286": 1.84}, "broken_bonds_angstrom": {"N33–Ga48": 2.73}}]}, "charge +1": {"r²SCAN": [{"eV_higher": 0.08, "net_spin_moment_mu_B": 1, "new_bonds_angstrom": {"Ga49–H286": 1.76, "Ga79–H286": 1.8}}, {"eV_higher": 0.67, "net_spin_moment_mu_B": 1, "new_bonds_angstrom": {"N65–H286": 1.01, "Ga78–Ga79": 2.48}, "broken_bonds_angstrom": {"N65–Ga79": 2.96}}, {"eV_higher": 0.74, "net_spin_moment_mu_B": 1, "new_bonds_angstrom": {"Ga49–Ga82": 2.46, "N97–H286": 1.01}, "broken_bonds_angstrom": {"Ga82–N97": 2.97}}, {"eV_higher": 0.85, "net_spin_moment_mu_B": 1, "new_bonds_angstrom": {"N33–H286": 1.01, "Ga49–Ga79": 2.7, "Ga49–Ga82": 2.64}, "broken_bonds_angstrom": {"N33–Ga49": 2.89}}]}, "charge 0": {"r²SCAN": [{"eV_higher": 0.12, "net_spin_moment_mu_B": 0, "new_bonds_angstrom": {"Ga49–Ga78": 2.69, "Ga79–H286": 1.66, "Ga82–H286": 1.68}}, {"eV_higher": 0.23, "net_spin_moment_mu_B": 0, "new_bonds_angstrom": {"Ga49–H286": 1.67, "Ga78–Ga82": 2.69, "Ga79–H286": 1.72}}, {"eV_higher": 0.92, "net_spin_moment_mu_B": 0, "new_bonds_angstrom": {"Ga49–Ga82": 2.76, "N65–H286": 1.01, "Ga78–Ga79": 2.36}, "broken_bonds_angstrom": {"N65–Ga79": 3.05}}, {"eV_higher": 0.97, "net_spin_moment_mu_B": 0, "new_bonds_angstrom": {"Ga49–Ga82": 2.73, "N63–H286": 1.01, "Ga78–Ga79": 2.38}, "broken_bonds_angstrom": {"N63–Ga78": 3.08}}, {"eV_higher": 1.15, "net_spin_moment_mu_B": 0, "new_bonds_angstrom": {"Ga49–Ga82": 2.36, "Ga78–Ga79": 2.74, "N97–H286": 1.01}, "broken_bonds_angstrom": {"Ga82–N97": 3.02}}, {"eV_higher": 1.51, "net_spin_moment_mu_B": 0, "new_bonds_angstrom": {"N33–H286": 1.02, "Ga49–Ga79": 2.82, "Ga49–Ga82": 2.48, "Ga78–Ga79": 2.7}, "broken_bonds_angstrom": {"N33–Ga49": 2.95}}]}}, "charges_tried_and_not_held_with_the_passivant": {"r²SCAN": {"−3": "an electron lay in the stack's own empty states, wholly or in part", "−4": "an electron lay in the stack's own empty states, wholly or in part"}}, "run_times": ["r²SCAN relaxation in our DFT code, 59 runs (284 to 286 atoms): 75 to 870 s each on 16 vCPUs (AMD EPYC, AMD EPYC 9755, AMD EPYC 9R45, Intel Xeon, Intel Xeon 6975P-C).", "search of the defect's forms with the learned potential PET-MAD, 6 runs (284 to 286 atoms): 226 to 578 s each on 16 vCPUs (AMD EPYC, Intel Xeon).", "r²SCAN single point with a search for lower states in our DFT code, 9 runs (284 to 286 atoms): 141 to 674 s each on 16 vCPUs (AMD EPYC, AMD EPYC 9755, Intel Xeon).", "r²SCAN rough single points on the proposed forms in our DFT code, 14 runs (284 to 286 atoms): 60 to 297 s each on 16 vCPUs (AMD EPYC, AMD EPYC 9755, Intel Xeon, Intel Xeon 6975P-C).", "relaxations with a learned potential, and not DFT, 24 runs (284 to 286 atoms): 4 to 17 s each on one shared H100.", "HSE06 relaxation in our DFT code, 4 runs (285 to 286 atoms): 310 to 690 s each on 16 vCPUs (AMD EPYC, Intel Xeon).", "HSE06 single point with a search for lower states in our DFT code, 4 runs (285 to 286 atoms): 611 to 1,440 s each on 32 vCPUs (AMD EPYC, Intel Xeon).", "HSE06 relaxation in our DFT code, 14 runs (284 to 285 atoms): 17 to 70 s each on one H100.", "HSE06 single point with a search for lower states in our DFT code, 8 runs (284 to 285 atoms): 38 to 49 s each on one H100.", "r²SCAN relaxation in our DFT code, 46 runs (284 to 285 atoms): 11 to 35 s each on one H100.", "r²SCAN single point with a search for lower states in our DFT code, 4 runs (285 atoms): 13 to 19 s each on one H100.", "HISS single point with a search for lower states in our DFT code, 8 runs (284 to 285 atoms): 53 to 66 s each on one H100.", "HISS single point with a search for lower states in our DFT code (285 atoms): 607 s on 32 vCPUs (AMD EPYC).", "TASK single point with a search for lower states in our DFT code, 8 runs (284 to 285 atoms): 13 to 30 s each on one H100.", "TASK single point with a search for lower states in our DFT code (285 atoms): 132 s on 16 vCPUs (AMD EPYC).", "r²SCAN displacements of hydrogen in our DFT code (285 atoms): 273 s on 16 vCPUs (Intel Xeon 6975P-C).", "HSE06 relaxation in our DFT code (286 atoms): 382 s on 32 vCPUs (AMD EPYC)."]}